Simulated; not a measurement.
{"step": "NbI3* → NbI2* + I*", "face": "NbSi₂(10-12)", "about": "Part of a network of reactions for the thermal atomic layer deposition of NbSi2 on itself. The slab was cut from the crystal at rev-vdW-DF2's lattice (a = 4.810, c = 6.607 Å), and is 7.6 Å thick, with its lowest 52% of atoms held and Si outermost. In rev-vdW-DF2 it had the lowest surface energy, by only 1 to 3%, of 24 endings of 6 low-index faces that aren't polar, each in its smallest cell, at chemical potentials midway between those of the film's equilibria with its two neighbouring solids. In rev-vdW-DF2's tests of this slab with Cl, CO and an adatom, a finer k-mesh than the energies' moved an energy of adsorption by up to 0.006 eV (0.5%), a wider cell (where the site was the same) by 0.01 eV (1.0%), and more held layers by 0.03 eV (2.5%), where the percentages are of those energies' mean size.", "method": "Plane-wave PAW DFT in our DFT code. rev-vdW-DF2 made the structures and vibrations, from starts that learned potentials proposed, and r²SCAN+rVV10, optB88-vdW and RPBE are single points on those structures. optB88-vdW is close kin to rev-vdW-DF2, so their agreement shows little, and RPBE has no dispersion, so it binds large fragments too weakly. A star marks what is adsorbed. Each fragment is alone in its cell on a clean face, where a film that grows is crowded and rough. Energies are electronic, with no zero-point energy unless they say so. The slab is Nb27Si60, with its lowest 45 atoms held, in a cell of 1.53 nm² by 25 Å, with a dipole correction. Its k-mesh is 2×2 shifted for structures and 3×3 shifted for energies, which are extrapolated from a Gaussian smearing of 0.2 eV. Each energy had a search for lower electronic states. rev-vdW-DF2's also tested for a magnet, and the other methods have spin only where it found one. Wavenumbers are with the slab held still, so by the reduced mass the stretch of a bond to one of its atoms is too low, by up to about half where that atom is much the lighter. Reactants and products are each at their lowest found, and apart, from runs that aren't among those timed here. Atoms count as bonded within 1.22 times the sum of their covalent radii plus 0.1 Å, and hollows of different stacking aren't told apart.", "search": "The learned potential PET-MAD began 18 scans and 40 guesses with the bonds half made, and refined the lowest, which it also tried at 24 other places. Another learned potential climbed from 32 copies of the lowest tops. DFT tried 3 of the lowest paths, and a lower one may exist. Moves between sites and conformers are taken to be faster than the step. One calculator jumped between all these structures, which is the likely cause of any warning on its trajectory's energy.", "known_errors": ["Against 15 barriers of small molecules on Ru, Rh, Ir and NiAl, derived from measurements (three are those of functionals that match molecular beams, one of them RPBE), the mean absolute error was 0.41 eV (46% of the mean size) in rev-vdW-DF2, 0.50 (55%) in r²SCAN+rVV10, 0.35 (39%) in optB88-vdW and 0.16 (18%) in RPBE. On average rev-vdW-DF2 put the 7 from the gas 0.56 eV (77%) too low, the 5 splittings on the surface 0.29 eV (31%) too low and the 3 recombinations 0.28 eV (22%) too high. In rev-vdW-DF2, 29 differences between them of over 0.2 eV (0.87 on average) were 58% off, and 86% had the right sign. So rev-vdW-DF2 missed our pass mark (0.2 eV and 25%, with differences under 50% off and 85% right in sign). RPBE met it. Trends between faces are barely tested. No measured case had a halogen, a precursor or a large ligand, or was on Mo or a silicide.", "In all 26 whole reactions that were checked against tabulated enthalpies (of metal halides, carbonyls and RuO₄), all four methods put the way from the gaseous precursor to the film too far uphill, by a mean 1.6 to 1.9 eV a molecule (47% to 57% of the mean size). Their spread doesn't show this error, and how it's shared among the steps is unknown.", "A random 162 steps were searched again on PET-MAD alone, about three times as hard and from another seed. In rev-vdW-DF2 its top was over 0.1 eV lower (about 14% of a typical barrier) in 24, and that much higher in 11. Only 10 of the lower ones were converged saddles that lead to the products, and those were at most 0.5 eV lower.", "As a test of the program alone, VASP made r²SCAN+rVV10 single points on the same structures for 1099 steps of smaller fragments without spin. Its barriers differed from our DFT code's by a mean 0.004 eV (0.6% of their mean size), and by at most 0.03."], "outcome": "The top is a saddle that was converged on DFT's forces, with a negative curvature along its mode. DFT relaxations from its two sides gave the structures before and after it. Those could stop at 0.05 eV/Å, so either may be a shelf and no true minimum.", "top_above_the_reactants_eV": {"rev-vdW-DF2": 0.22, "r²SCAN+rVV10": 0.41, "optB88-vdW": 0.25, "RPBE": 0.17, "range": "0.24 eV, 91% of their mean size (0.19 eV without RPBE)"}, "reaction_energy_eV": {"rev-vdW-DF2": -0.28, "r²SCAN+rVV10": -0.14, "optB88-vdW": -0.19, "RPBE": 0.03, "range": "0.31 eV, 194% of their mean size (0.14 eV without RPBE)", "signs": "too near zero to tell"}, "rates": {"about": "By transition-state theory, at kT/h over the highest in free energy of the top and the two sides, with no tunnelling, diffusion or count of equivalent paths. Where two fragments meet, a constant is per site, and is to be multiplied by both coverages. The adsorbate's atoms vibrate harmonically on a rigid slab, with imaginary modes and those under 50 cm⁻¹ raised to that, which understates the entropy of what is loosely bound.", "°C": [200, 300, 400], "forward": {"rev-vdW-DF2_zero_point_change_to_the_top_eV": -0.01, "rev-vdW-DF2_prefactor_over_the_top_at_300_°C_per_s": "3.5e+12", "log10_rate_constant_per_s": {"rev-vdW-DF2": [10.3, 10.7, 11.0], "r²SCAN+rVV10": [8.3, 9.1, 9.6], "optB88-vdW": [10.0, 10.5, 10.8], "RPBE": [10.8, 11.1, 11.3], "range": [2.5, 2.0, 1.7], "range_without_RPBE": [2.0, 1.6, 1.4]}}, "backward": {"rev-vdW-DF2_zero_point_change_to_the_top_eV": -0.01, "rev-vdW-DF2_prefactor_over_the_top_at_300_°C_per_s": "7.4e+12", "log10_rate_constant_per_s": {"rev-vdW-DF2": [7.6, 8.5, 9.2], "r²SCAN+rVV10": [7.1, 8.1, 8.9], "optB88-vdW": [8.4, 9.2, 9.7], "RPBE": [11.5, 11.7, 11.9], "range": [4.4, 3.6, 3.0], "range_without_RPBE": [1.3, 1.1, 0.8]}}}, "in_rev-vdW-DF2": {"apart": {"NbI3*": "Nb to 2 Nb and 4 Si; I to 1 Nb (×2)", "NbI2*": "Nb to 3 Nb and 3 Si; I to 2 Nb; I to 1 Nb", "I*": "I to 1 Nb and 1 Si"}, "along_the_path": {"before": {"eV_against_the_top_on_the_structures_mesh": -0.1, "parting_Nb1–I2_Å": 2.96, "bonded": "Nb to 2 Nb and 5 Si; I to 1 Nb (×2)"}, "top": {"eV_against_the_top_on_the_structures_mesh": 0.0, "parting_Nb1–I2_Å": 3.44, "bonded": "Nb to 2 Nb and 5 Si; I to 1 Nb and 1 Si; I to 1 Nb"}, "after": {"eV_against_the_top_on_the_structures_mesh": -0.21, "parting_Nb1–I2_Å": 4.21, "bonded": "Nb to 2 Nb and 5 Si; I to 1 Nb and 1 Si; I to 1 Nb"}}, "at_the_top": {"bonds_to_the_slab_Å": {"Nb1–Si(s)": [2.56, 2.56, 2.7, 2.78, 2.9], "Nb1–Nb(s)": [3.13, 3.19], "I2–Nb(s)": [2.9], "I2–Si(s)": [3.13], "I3–Nb(s)": [2.99]}, "own_bonds_Å": {"Nb1–I2": 3.44, "Nb1–I3": 2.94, "Nb1–I4": 2.75}, "bader_charge_e": -0.22, "bader_charges_e": {"Nb1": 1.03, "I2": -0.39, "I3": -0.42, "I4": -0.44}, "work_function_eV": {"clean": 4.98, "with_it": 5.22}, "d_band_centre_of_the_bonded_atoms_when_clean_eV": 0.64, "largest_move_of_a_slab_atom_Å": 0.34, "wavenumbers_cm-1": "51i 18 29 32 41 61 89 104 109 135 172 237", "structure_Å": "Nb1 0.00 0.00 0.97; I2 -3.09 -0.94 2.17; I3 0.35 2.57 2.34; I4 1.08 -1.44 3.06; Si(s) -0.15 0.04 -1.59; Nb(s) 0.63 2.61 -0.63; Nb(s) -2.56 -0.94 -0.68; Si(s) 1.68 -1.53 -0.63; Si(s) 2.38 0.77 -0.03; Si(s) -0.68 -2.62 -0.06; Si(s) -1.82 1.51 -0.02; Si(s) -4.91 -2.15 -0.07"}}, "doubts": ["Some of these results are doubtful; see the notes after them."], "notes_on_the_results": {"doubts": ["NbI3* moves distant atoms of the slab by up to 0.84 Å, so its energy may include a change of the face itself.", "NbI2* moves an atom of the slab by 1.57 Å, so it doesn't simply lie on the face as that was cut."]}, "run_times": ["a search for a fragment's poses with the learned potential PET-MAD (91 atoms): 638 s on 16 vCPUs (AMD EPYC).", "a search for a step's saddles with the learned potential PET-MAD (91 atoms): 669 s on 16 vCPUs (Intel Xeon).", "rev-vdW-DF2 search for a saddle and its ends in our DFT code, with the learned potential PET-MAD choosing the steps (91 atoms): 1,159 s on 16 vCPUs (Intel Xeon).", "rev-vdW-DF2 relaxation of a slab in our DFT code (87 atoms): 33 s on 16 vCPUs (AMD EPYC).", "rev-vdW-DF2 single point on a slab in our DFT code, with a search for lower electronic states, 3 runs (87 to 91 atoms): 16 to 270 s each on 16 vCPUs (AMD EPYC, Intel Xeon).", "r²SCAN+rVV10 single point on a slab in our DFT code, with a search for lower electronic states, 2 runs (87 to 91 atoms): 89 to 128 s each on 16 vCPUs (AMD EPYC).", "optB88-vdW single point on a slab in our DFT code, with a search for lower electronic states, 2 runs (87 to 91 atoms): 48 to 120 s each on 16 vCPUs (AMD EPYC, Intel Xeon).", "RPBE single point on a slab in our DFT code, with a search for lower electronic states, 2 runs (87 to 91 atoms): 24 to 33 s each on 16 vCPUs (AMD EPYC).", "searches for saddles and their ends with a learned potential, and not DFT (91 atoms): 16 s on one shared H100.", "rev-vdW-DF2 force constants of an adsorbate by finite differences in our DFT code (91 atoms): 448 s on 16 vCPUs (Intel Xeon)."]}